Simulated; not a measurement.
{"material": "amorphous SiO₂/largely crystalline HfO₂ with an oxide layer of 50% Be and 50% Cs", "family": "dipole layers between amorphous silica and largely crystalline hafnia", "design": {"dopant": "Cs", "codopant": "Be", "share": 50}, "added_cations_1e14_per_cm2": {"Be": 3.63, "Cs": 3.63}, "method": "Learned potentials made this structure. NEP89 quenched the two films, and PET-MAD relaxed them, and then, with every mass set to 25 u, melted the middle of the stack at 5000 K, held it at 3200 K for 4.5 ps, cooled it to 1400 K in 9 ps and then to 100 K, and relaxed it. r²SCAN at 500 eV (PAW, Γ point, dipole correction) then relaxed it for up to 12 steps, towards 0.12 eV/Å. Atoms tagged 0 stayed where the potentials put them, and those tagged 2 moved as one body. The undoped stacks' and crystalline oxides' values were calculated beforehand in the DFT code, with the same PAW files. A threshold shift is the vacuum step of a blank, which is the same stack with a layer of HfO₂, less this stack's.", "check_against_measurements": "This method missed its check: for six elements, differences between mean shifts were 0.32 V off, where 0.25 was allowed and predicting no change gives 0.44. That supports a large change's direction, and not its size. The other quantities are unchecked. No measured shift was compared for Be. No measured shift was compared for Cs.", "limits": "There is no silicon channel, gate metal or fixed charge, and the layer was put at the interface by hand. The potentials have no explicit long-range electrostatics. PET-MAD's energies favour large dipoles more than r²SCAN's do, so it probably exaggerates differences between layers. The slab's free faces can set its gap. The melt's height is fixed by an assumed volume for each oxide, which the added thickness mostly repeats.", "note": "This is one small glass. Its step scatters from glass to glass by 0.6 to 1.2 V, depending on the layer, so only the mean of many is a prediction. A state's shares are as the DFT code divides it among the atoms, and another division would give other shares.", "zero_of_the_shifts": "The blank only adds HfO₂ to HfO₂, which should shift nothing, yet its vacuum step lies 0.26 ± 0.05 V from that of the stack with no layer, for an unknown cause. So the zero of these shifts is unsure by about that much, and those from the blank were mostly more negative than the measured ones.", "threshold_shift_of_all_cells_V": {"mean": -1.373, "standard_error": 0.101, "cells": 124, "mean_from_the_stack_with_no_layer": -1.105}, "r2SCAN": {"vacuum_step_hafnia_less_silica_eV": 0.592, "slab_gap_eV": 3.382, "highest_filled_state_shares": {"Si": 0.0, "O": 0.9, "Hf": 0.01, "Be": 0.07, "Cs": 0.02}, "lowest_empty_state_shares": {"Si": 0.37, "O": 0.62, "Hf": 0.0, "Be": 0.0, "Cs": 0.01}, "threshold_shift_V": -1.213, "largest_force_left_eV_per_angstrom": 0.118, "dopants": {"Be": {"effective_coordination_number": 2.69, "oxygen_bond_angstrom": 1.526, "share_of_its_oxygens_on_Si": 0.38, "share_of_its_oxygens_on_Hf": 0.38}, "Cs": {"effective_coordination_number": 6.95, "oxygen_bond_angstrom": 3.174, "share_of_its_oxygens_on_Si": 0.61, "share_of_its_oxygens_on_Hf": 0.32}}, "Si_O_Si_bridges": 46, "oxygens_on_one_Si": 4, "O_O_bonds": 0}, "structure_from_the_learned_potentials": {"cell_angstrom": [10.5, 10.5, 29.0], "elements": "Si O O Si Si O O O O Si O O O Si O Si O Si O O O O Si O Si Si Si Si O O Si O O O Si Si Si Si O O O O Si O O O Si O O O O O O O O Si O O O O O O O O O Si O Si O Si O Si O O O Hf O O Hf O Hf Hf Hf O O Hf Hf O Hf O O O Hf O Hf O O O O O Hf Hf O O Hf O Hf O O O O O O Hf Hf O O Hf O O O O O Hf O Hf O O O Hf O Hf O O O Hf Hf O O Hf O O O O Be O Be O Be O Cs Cs Be O Cs O O Cs", "tags": "01111010111010101101110001110011001101001000010100111111110111100010000121221121212121122221121111212221221111211112212212112222221221121211212111111111111111", "positions_angstrom": [[6.169, 8.598, 8.406], [0.722, 0.314, 11.414], [9.615, 3.228, 9.463], [9.847, 10.114, 10.898], [9.01, 4.677, 13.432], [3.147, 6.063, 6.647], [2.516, 5.315, 11.338], [7.966, 6.501, 5.904], [5.469, 8.484, 9.851], [7.584, 6.525, 11.892], [1.234, 3.084, 15.848], [3.481, 0.656, 8.067], [7.946, 4.005, 14.365], [1.668, 5.991, 7.337], [7.944, 9.614, 14.837], [1.436, 3.488, 6.038], [1.87, 9.307, 13.553], [1.378, 1.665, 11.992], [7.749, 8.847, 8.598], [2.499, 4.058, 13.749], [4.98, 1.192, 10.098], [1.559, 7.69, 11.271], [9.06, 3.06, 6.384], [9.16, 4.525, 7.028], [2.323, 1.757, 8.254], [10.225, 3.951, 10.757], [5.254, 4.984, 11.542], [1.568, 6.315, 10.412], [2.502, 4.258, 5.025], [5.231, 5.897, 5.247], [8.84, 7.879, 9.305], [9.155, 3.937, 11.969], [0.892, 1.212, 8.776], [1.892, 6.64, 8.817], [5.111, 7.72, 11.198], [1.113, 3.428, 14.315], [6.396, 6.218, 6.391], [2.394, 8.175, 12.634], [6.425, 4.864, 7.328], [9.197, 1.808, 7.417], [8.635, 6.27, 13.104], [5.918, 7.503, 7.247], [6.14, 3.351, 6.751], [2.119, 2.193, 6.702], [5.834, 2.175, 7.821], [2.973, 2.79, 9.344], [3.899, 4.96, 5.674], [3.936, 8.383, 12.047], [10.445, 3.09, 5.443], [4.702, 3.563, 6.002], [2.464, 6.755, 13.551], [3.008, 1.659, 11.794], [0.174, 5.467, 10.425], [0.948, 2.998, 11.186], [6.393, 7.591, 12.239], [3.895, 2.305, 10.596], [4.834, 3.517, 11.074], [9.111, 0.743, 9.956], [7.493, 2.953, 5.869], [4.573, 5.269, 12.988], [6.855, 5.069, 11.679], [10.013, 8.825, 9.904], [0.928, 1.999, 13.518], [9.209, 6.753, 8.235], [0.376, 6.528, 6.417], [5.028, 0.92, 8.485], [8.234, 7.035, 10.54], [9.854, 1.72, 8.9], [5.696, 10.062, 7.985], [9.309, 6.097, 6.787], [1.32, 4.409, 7.398], [2.945, 5.357, 12.923], [7.356, 10.122, 22.157], [7.505, 0.66, 18.337], [2.102, 2.387, 23.923], [5.606, 3.758, 22.448], [9.057, 6.22, 19.96], [3.858, 5.936, 18.249], [3.858, 6.342, 23.55], [2.12, 8.738, 20.321], [2.105, 3.757, 22.45], [5.618, 10.041, 18.363], [9.105, 9.008, 22.45], [3.704, 0.69, 18.236], [5.608, 5.196, 23.974], [7.348, 2.041, 19.834], [0.317, 7.259, 19.794], [7.354, 7.596, 21.966], [0.358, 6.343, 23.55], [0.353, 7.595, 21.966], [9.105, 7.638, 23.923], [5.602, 8.727, 20.22], [2.099, 9.992, 18.755], [5.607, 10.446, 23.973], [2.147, 4.763, 18.718], [3.783, 8.715, 18.276], [9.116, 8.723, 20.328], [9.129, 3.485, 20.181], [2.102, 7.636, 23.925], [0.363, 8.647, 18.322], [2.105, 9.007, 22.452], [7.357, 6.343, 23.55], [3.85, 7.595, 21.967], [9.143, 0.938, 20.201], [0.356, 1.094, 23.548], [0.355, 10.121, 22.16], [0.363, 2.048, 19.867], [2.106, 6.231, 20.089], [2.093, 0.948, 20.176], [7.252, 5.897, 18.182], [0.352, 2.345, 21.964], [5.538, 3.485, 20.358], [0.58, 3.325, 18.31], [8.937, 4.679, 18.502], [7.325, 7.355, 19.792], [9.105, 10.446, 23.974], [3.849, 2.345, 21.964], [5.548, 4.725, 18.761], [0.357, 4.872, 22.161], [2.106, 10.445, 23.974], [2.107, 3.509, 20.32], [5.603, 2.388, 23.919], [0.37, 5.809, 18.222], [3.883, 7.396, 19.801], [2.108, 5.195, 23.975], [3.856, 1.094, 23.548], [9.103, 2.388, 23.919], [3.856, 4.871, 22.16], [5.603, 7.638, 23.922], [9.106, 3.759, 22.448], [9.169, 3.655, 16.673], [7.356, 1.094, 23.546], [3.855, 10.121, 22.16], [0.352, 0.623, 18.3], [5.583, 0.986, 19.919], [5.605, 9.009, 22.449], [3.848, 2.065, 19.809], [7.351, 2.347, 21.963], [7.17, 3.443, 18.417], [9.115, 9.99, 18.764], [9.107, 5.196, 23.974], [7.454, 8.675, 18.298], [7.356, 4.874, 22.158], [5.594, 6.202, 20.119], [7.138, 0.226, 15.677], [8.913, 9.772, 12.155], [8.119, 3.011, 15.604], [5.851, 10.187, 16.431], [0.11, 3.187, 16.849], [3.857, 3.468, 18.344], [6.006, 7.357, 15.533], [0.191, 7.616, 15.512], [8.507, 9.638, 13.546], [4.833, 6.223, 10.596], [7.032, 1.803, 12.505], [0.027, 4.616, 14.024], [7.508, 1.672, 15.446], [3.55, 0.937, 15.181]]}, "structure_after_r2SCAN": {"cell_angstrom": [10.5, 10.5, 29.0], "elements": "Si O O Si Si O O O O Si O O O Si O Si O Si O O O O Si O Si Si Si Si O O Si O O O Si Si Si Si O O O O Si O O O Si O O O O O O O O Si O O O O O O O O O Si O Si O Si O Si O O O Hf O O Hf O Hf Hf Hf O O Hf Hf O Hf O O O Hf O Hf O O O O O Hf Hf O O Hf O Hf O O O O O O Hf Hf O O Hf O O O O O Hf O Hf O O O Hf O Hf O O O Hf Hf O O Hf O O O O Be O Be O Be O Cs Cs Be O Cs O O Cs", "tags": "01111010111010101101110001110011001101001000010100111111110111100010000121221121212121122221121111212221221111211112212212112222221221121211212111111111111111", "positions_angstrom": [[6.169, 8.598, 8.406], [0.736, 0.31, 11.407], [9.664, 3.235, 9.435], [9.858, 10.113, 10.91], [8.962, 4.496, 13.426], [3.147, 6.063, 6.647], [2.538, 5.291, 11.315], [7.966, 6.501, 5.904], [5.491, 8.471, 9.852], [7.597, 6.458, 11.88], [1.334, 3.107, 15.888], [3.481, 0.656, 8.067], [7.902, 3.739, 14.304], [1.668, 5.991, 7.337], [8.138, 9.374, 14.917], [1.436, 3.488, 6.038], [1.852, 9.302, 13.5], [1.402, 1.634, 12.033], [7.749, 8.847, 8.598], [2.498, 4.067, 13.741], [4.969, 1.169, 10.089], [1.557, 7.664, 11.264], [9.06, 3.06, 6.384], [9.16, 4.525, 7.028], [2.323, 1.757, 8.254], [10.243, 3.912, 10.77], [5.264, 4.954, 11.487], [1.573, 6.292, 10.418], [2.502, 4.258, 5.025], [5.231, 5.897, 5.247], [8.846, 7.883, 9.315], [9.133, 3.833, 11.935], [0.892, 1.212, 8.776], [1.892, 6.64, 8.817], [5.123, 7.684, 11.186], [1.153, 3.397, 14.346], [6.396, 6.218, 6.391], [2.41, 8.165, 12.616], [6.425, 4.864, 7.328], [9.197, 1.808, 7.417], [8.578, 6.105, 13.13], [5.918, 7.503, 7.247], [6.14, 3.351, 6.751], [2.119, 2.193, 6.702], [5.834, 2.175, 7.821], [2.971, 2.787, 9.339], [3.899, 4.96, 5.674], [3.942, 8.369, 12.001], [10.445, 3.09, 5.443], [4.702, 3.563, 6.002], [2.508, 6.743, 13.515], [3.028, 1.631, 11.798], [0.185, 5.435, 10.452], [0.961, 2.966, 11.221], [6.402, 7.525, 12.222], [3.886, 2.285, 10.592], [4.838, 3.494, 11.023], [9.115, 0.745, 9.963], [7.493, 2.953, 5.869], [4.601, 5.219, 12.945], [6.865, 5.027, 11.57], [10.02, 8.841, 9.891], [0.98, 1.956, 13.565], [9.209, 6.753, 8.235], [0.376, 6.528, 6.417], [5.028, 0.92, 8.485], [8.295, 7.038, 10.574], [9.854, 1.72, 8.9], [5.696, 10.062, 7.985], [9.309, 6.097, 6.787], [1.32, 4.409, 7.398], [2.972, 5.339, 12.899], [7.291, 9.345, 22.043], [7.503, -0.032, 18.183], [2.038, 1.61, 23.808], [5.542, 2.981, 22.333], [8.972, 5.472, 19.876], [3.807, 5.196, 18.134], [3.793, 5.564, 23.436], [2.067, 7.963, 20.197], [2.041, 2.98, 22.335], [5.554, 9.333, 18.242], [9.041, 8.231, 22.336], [3.631, -0.037, 18.121], [5.544, 4.419, 23.859], [7.307, 1.304, 19.713], [0.256, 6.497, 19.695], [7.29, 6.819, 21.851], [0.293, 5.566, 23.436], [0.288, 6.818, 21.851], [9.041, 6.861, 23.809], [5.54, 7.975, 20.109], [2.045, 9.244, 18.66], [5.543, 9.669, 23.858], [2.088, 4.012, 18.576], [3.759, 7.984, 18.16], [9.037, 7.959, 20.203], [9.072, 2.725, 20.074], [2.038, 6.859, 23.811], [0.308, 7.892, 18.233], [2.041, 8.23, 22.337], [7.293, 5.566, 23.435], [3.786, 6.818, 21.852], [9.089, 0.178, 20.1], [0.292, 0.317, 23.433], [0.291, 9.344, 22.045], [0.306, 1.29, 19.754], [2.05, 5.464, 19.953], [2.035, 0.184, 20.073], [7.172, 5.192, 18.078], [0.288, 1.568, 21.849], [5.47, 2.718, 20.232], [0.509, 2.552, 18.193], [8.851, 3.983, 18.445], [7.24, 6.632, 19.689], [9.041, 9.669, 23.859], [3.785, 1.568, 21.85], [5.485, 3.992, 18.661], [0.293, 4.095, 22.046], [2.042, 9.668, 23.86], [2.058, 2.747, 20.18], [5.539, 1.611, 23.804], [0.279, 5.053, 18.141], [3.823, 6.644, 19.686], [2.044, 4.418, 23.86], [3.792, 0.317, 23.434], [9.039, 1.611, 23.805], [3.792, 4.094, 22.046], [5.539, 6.86, 23.807], [9.042, 2.982, 22.333], [9.15, 3.121, 16.513], [7.292, 0.317, 23.432], [3.791, 9.344, 22.046], [0.301, -0.135, 18.194], [5.542, 0.238, 19.766], [5.541, 8.232, 22.335], [3.785, 1.323, 19.697], [7.287, 1.57, 21.848], [7.131, 2.726, 18.306], [9.061, 9.258, 18.658], [9.043, 4.419, 23.859], [7.357, 7.965, 18.179], [7.292, 4.096, 22.043], [5.526, 5.445, 20.03], [7.11, -0.128, 15.693], [8.95, 9.755, 12.183], [8.032, 2.628, 15.499], [5.822, 9.669, 16.32], [0.106, 2.786, 16.749], [3.809, 2.712, 18.204], [6.186, 6.847, 15.528], [0.187, 7.345, 15.42], [8.646, 9.564, 13.611], [4.83, 6.201, 10.554], [6.923, 1.603, 12.476], [-0.024, 4.486, 14.032], [7.254, 1.364, 15.335], [3.763, 0.946, 15.364]]}, "run_times": ["melt and quench of 2 cells with the learned potential PET-MAD, 64 runs (158 atoms): 2,095 to 4,221 s each on 4 vCPUs (AMD EPYC, Intel Xeon).", "r²SCAN relaxation, 125 runs (158 atoms): 93 to 1,151 s each on 16 vCPUs (AMD EPYC, Intel Xeon).", "HSE06 single point, 4 runs (158 atoms): 336 to 896 s each on 16 vCPUs (AMD EPYC, Intel Xeon)."]}